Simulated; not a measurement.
{"formula": "Y2Ag2Te3Se", "space_group": "Cm", "property": "spin–orbit splittings at the band edges", "method": {"name": "r²SCAN with spin–orbit coupling", "program": "dft", "known_error": "In our tests on 11 semiconductors with no atom heavier than tellurium, r²SCAN's split-off energies were typically 5% under the measured ones (in Carrier and Wei, arXiv:cond-mat/0403409), while its gaps are usually too narrow, and its spin splittings have had only one test against measurement (Sakano et al., arXiv:1205.3005)."}, "notes": ["The bands, and so the gap, were made self-consistent with spin–orbit coupling, with no atom moved.", "The remaining notes are on the crystal's structure and ground state.", "r²SCAN+rVV10 puts Cu's and Ag's filled d levels too high, so such a compound's gap is typically 0.6 to 1.1 eV too narrow, and can close."], "values": {"r²SCAN_gap_without_the_coupling_eV": 0.96, "r²SCAN_gap_with_the_coupling_eV": 0.9, "valence_top_at": "Γ", "conduction_bottom_at": "Γ", "valence_spin_splitting_meV": 0, "valence_spin_splitting_coefficient_α_eV_Å": 0.18, "conduction_spin_splitting_meV": 0, "conduction_spin_splitting_coefficient_α_eV_Å": 0.1}, "structure": {"cell": {"a": 9.727, "b": 10.187, "c": 4.517, "beta": 90.65}, "sites": [["Ag", "4b", 0, 0.2469, 0], ["Y", "2a", 0.2513, 0, 0.184], ["Y", "2a", 0.7235, 0, 0.7722], ["Te", "2a", 0.9422, 0, 0.2703], ["Te", "4b", 0.2483, 0.2047, 0.6934], ["Se", "2a", 0.5408, 0, 0.2542]], "relaxed_in": "r²SCAN+rVV10", "starting_structure": "a calculated one from the Open Quantum Materials Database"}, "ground_state": {"method": "r²SCAN+rVV10", "program": "dft", "energy_above_hull_meV_per_atom": 26, "magnetic_order": "none"}, "notes_on_the_results": {"notes": ["Without the coupling, neither edge is a threefold level that lies clear of the other bands, so no split-off energy is given.", "Spins at the valence edge: the band's two branches lie within 1 meV of each other. Near Γ they part by 2αk, with a linear coefficient α of 0.18 eV Å along [0 1 0], 0.12 roughly along [1 0 −3], and next to nothing at right angles to both. The spins mix Rashba's pattern with Dresselhaus's. Their component along any one axis makes up at most 73% of their squared length, with each direction of k weighted by its splitting squared. But the spin–orbit field that splits the branches keeps less to one axis than the spins do, since they follow it more fully along some axes than along others. The field's share, which is the largest α² over the sum of α² along α's three principal axes, is 69%, and counts as the overall share. Rashba's pattern makes up 79% of the spins' squared length, with the same weights.", "Spins at the conduction edge: the band's two branches lie within 1 meV of each other. Near Γ they part by 2αk, with a linear coefficient α of 0.10 eV Å roughly across [3 0 −1] and next to nothing along it. The spins circle round the point at right angles to k, in Rashba's pattern. Their component along any one axis makes up at most 57% of their squared length, with each direction of k weighted by its splitting squared. Rashba's pattern makes up 85% of the spins' squared length, with the same weights."]}, "run_times": {"this_property": ["r²SCAN single point, 2 runs (8 atoms): 12 s (48 k-points) and 24 s (168 k-points) on 4 vCPUs (AMD EPYC).", "r²SCAN single point with band energies (8 atoms, 120 k-points, bands at 150 k-points): 20 s on 16 vCPUs (AMD EPYC).", "r²SCAN single point with band energies (8 atoms, 120 k-points, bands at 5 k-points): 20 s on 4 vCPUs (AMD EPYC).", "r²SCAN+SOC single point with band energies (8 atoms, 64 k-points, with a search for the band edges over many further k-points): 43 s on 16 vCPUs (AMD EPYC).", "Together these used 21 vCPU-minutes."]}}